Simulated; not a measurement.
{"formula": "Sr2CaAg6", "space_group": "P6/mmm", "property": "electric field gradients and quadrupole couplings", "method": {"name": "r²SCAN", "program": "dft", "known_error": "In our tests on 74 crystals, 83 quadrupole couplings of various elements lay typically 10% from the measured ones, and within 25% four times in five, though small ones can be far off."}, "notes": ["The gradients are for atoms at rest. Vzz is the tensor's principal value of largest size. A coupling is the size of eQVzz/h, for the isotope's tabulated quadrupole moment Q (Stone, IAEA, INDC(NDS)-0833, 2021)."], "caution": "Some of these results are doubtful; see the notes after them.", "values": {"sites": {"Sr": {"Vzz_1e21_V_per_m2": null}, "Ca": {"Vzz_1e21_V_per_m2": -0.51, "asymmetry": 0.0, "Vzz_axis": "along c", "isotope": "43Ca", "quadrupole_coupling_size_MHz": 0.502, "highest_NQR_line_MHz": 0.108}, "Ag": {"Vzz_1e21_V_per_m2": 7.81, "asymmetry": 0.29}}}, "structure": {"cell": {"a": 8.251, "c": 3.886}, "sites": [["Sr", "2c", "1/3", "2/3", 0], ["Ca", "1a", 0, 0, 0], ["Ag", "6k", 0.331, 0, 0.5]], "relaxed_in": "r²SCAN", "starting_structure": "a calculated one from the Alexandria database"}, "ground_state": {"method": "r²SCAN", "program": "dft", "energy_above_hull_meV_per_atom": 30, "magnetic_order": "none"}, "notes_on_the_results": {"notes": ["In 10²¹ V/m², Vzz comes out as +0.16 (asymmetry 0.00) at Sr. That isn't given as a value, since it changes much with the k-points.", "At Ca, a coarser mesh of k-points changes the gradient by 8%.", "At Ag, a coarser mesh of k-points may change the gradient by up to a quarter, or by 0.04 × 10²¹ V/m² where it is small."]}, "run_times": {"this_property": ["r²SCAN single point with electric field gradients (9 atoms, 2,100 k-points): 16 s on 16 vCPUs (AMD EPYC).", "r²SCAN single point with electric field gradients (9 atoms, 1,024 k-points): 24 s on 4 vCPUs (AMD EPYC).", "Together these used 5.9 vCPU-minutes."]}}